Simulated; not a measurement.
{"material": "amorphous Mg₀.₆Y₀.₄O₁.₀₃N₀.₁₁ on GaN", "family": "amorphous insulators on GaN and silicon carbide", "design": {"channel": "GaN", "host": "Mg", "guest": "Y", "share": 0.4, "nitrogen": 0.1}, "what": "one cell of amorphous Mg₀.₆Y₀.₄O₁.₀₃N₀.₁₁", "formula": "Mg33Y22N6O57", "method": "Quenched from the melt with the learned potential PET-MAD, which also gave the vibrations, and relaxed with its cell in r²SCAN (our DFT code). The gap with vibrations is from one snapshot, so its difference from the gap at rest is noisy. A gap is at Γ. It passes over one filled level for every 20 anions, and up to as many empty ones that are spread over fewer than ten atoms. The optical permittivity is from r²SCAN in VASP.", "check_against_measurements": {"summary": "Barriers for holes were compared with 18 photoemission values from three groups, mostly of simple oxides on GaN. A change of insulator within one group's values was 0.63 eV off, against 1.03 eV for predicting no change, but among the metal oxides alone it was hardly better than predicting no change. Barriers for electrons failed the same check (1.6 eV off, no better than no change), and oxynitrides, the interface's own dipole and the other properties are unchecked.", "properties": {"barrier for holes": {"bar": "missed, with an error in a change of 0.63 eV, where 0.5 was allowed and predicting no change gives 1.03", "least_change_taken_as_resolved": "0.65 eV"}}, "failed": {"barrier for electrons": "an error in a change of 1.63 eV, against a bar of 0.50 and 1.60 for predicting no change"}}, "known_limit": "Against 12 measured cases on GaN and SiC, ten of this method's conduction edges were within about 0.8 eV, as often high as low. MgO's was about 3 eV too low, and that of an oxide of Al and Ti 1.5 eV too high. So a change in the barrier for electrons between insulators was no better than predicting none.", "caveats": ["By our own rule, a cell is partly crystallised if its cations' strongest Bragg peak is over half a perfect crystal's. Glassy ones have 0.15 to 0.4 of it, and some lie between.", "The hybrid's gaps of these glasses can miss those of real films by about 2 eV either way. Silica's is 9.9 eV against a measured 8.9 (Afanas'ev and Stesmans, 2000), and MgO's barriers on GaN are 2.3 eV for holes and 0.1 for electrons, against a measured 1.2 and 2.8 (Supardan and colleagues, 2019)."], "quench_ps": 14.4, "partly_crystallised": false, "density_g_cm3": 3.969, "optical_permittivity_zz": 3.576, "gap_ev": {"r2scan": 2.818, "hse06": 3.583, "dielectric_dependent_pbe0": 4.538, "dielectric_dependent_pbe0_with_vibrations": 4.393}, "cations": {"Mg": {"anions_around": 4.485, "median_bond_angstrom": 2.039}, "Y": {"anions_around": 6.0, "median_bond_angstrom": 2.273}}, "largest_force_left_ev_angstrom": 0.024, "structure_from_learned_potential": {"lattice_angstrom": [[11.641, 0.0, 0.0], [0.0, 11.641, 0.0], [0.0, 0.0, 11.641]], "sites_fractional": [["O", 0.3781, 0.2629, 0.0981], ["O", 0.2151, 0.5342, 0.6651], ["O", 0.8613, 0.1388, 0.1685], ["O", 0.2772, 0.7607, 0.5709], ["O", 0.0404, 0.1091, 0.6879], ["O", 0.9003, 0.3093, 0.6833], ["Y", 0.0369, 0.4394, 0.6602], ["Y", 0.607, 0.6591, 0.0087], ["Y", 0.8012, 0.5669, 0.221], ["Y", 0.9243, 0.7139, 0.6741], ["O", 0.2767, 0.1531, 0.6395], ["N", 0.4326, 0.3883, 0.5304], ["O", 0.3339, 0.2155, 0.3439], ["O", 0.5603, 0.4709, 0.9967], ["Mg", 0.2931, 0.5658, 0.8242], ["O", 0.3959, 0.3192, 0.7988], ["Mg", 0.7331, 0.4435, 0.9786], ["Mg", 0.2578, 0.6918, 0.3075], ["Y", 0.6389, 0.0405, 0.4112], ["Y", 0.7786, 0.2912, 0.3277], ["O", 0.0527, 0.3196, 0.0155], ["Y", 0.0811, 0.4426, 0.3619], ["Y", 0.4426, 0.0974, 0.0012], ["Mg", 0.77, 0.9016, 0.8548], ["Mg", 0.576, 0.2771, 0.5804], ["Y", 0.055, 0.744, 0.157], ["Mg", 0.5095, 0.871, 0.8748], ["O", 0.7193, 0.2031, 0.4897], ["O", 0.2727, 0.4866, 0.9778], ["Mg", 0.9824, 0.975, 0.7775], ["Mg", 0.6942, 0.0937, 0.1323], ["Mg", 0.9002, 0.2953, 0.0996], ["Y", 0.258, 0.9597, 0.2895], ["O", 0.5052, 0.1224, 0.5976], ["Y", 0.691, 0.1579, 0.8592], ["Y", 0.9902, 0.2385, 0.8489], ["Mg", 0.297, 0.7578, 0.0322], ["O", 0.9649, 0.3148, 0.2744], ["N", 0.5363, 0.0409, 0.8381], ["O", 0.8061, 0.7023, 0.3577], ["Y", 0.8722, 0.1428, 0.5909], ["O", 0.1394, 0.3321, 0.7856], ["Mg", 0.1445, 0.6533, 0.532], ["N", 0.3977, 0.7875, 0.304], ["O", 0.1406, 0.0966, 0.1851], ["Mg", 0.3302, 0.5017, 0.141], ["Y", 0.1002, 0.4945, 0.0682], ["O", 0.0313, 0.7981, 0.5457], ["O", 0.776, 0.462, 0.3812], ["Mg", 0.176, 0.0368, 0.019], ["Mg", 0.7824, 0.4054, 0.7571], ["Mg", 0.1908, 0.0728, 0.7636], ["Mg", 0.1241, 0.1444, 0.5302], ["O", 0.6061, 0.1968, 0.0259], ["O", 0.6802, 0.5294, 0.8139], ["O", 0.1333, 0.8165, 0.3137], ["O", 0.7617, 0.0106, 0.9856], ["Mg", 0.558, 0.9807, 0.6751], ["O", 0.9972, 0.5592, 0.5168], ["O", 0.4638, 0.7984, 0.0228], ["Mg", 0.7467, 0.8321, 0.2489], ["Mg", 0.0025, 0.1499, 0.2804], ["O", 0.6364, 0.6947, 0.1943], ["O", 0.4661, 0.8316, 0.714], ["O", 0.1537, 0.8695, 0.0445], ["Y", 0.5541, 0.3444, 0.1354], ["Mg", 0.8352, 0.5834, 0.4719], ["Mg", 0.1645, 0.8921, 0.5752], ["Y", 0.2824, 0.3391, 0.6395], ["O", 0.9093, 0.8601, 0.193], ["O", 0.459, 0.4834, 0.2498], ["O", 0.6054, 0.9014, 0.5396], ["O", 0.9263, 0.5508, 0.7697], ["Y", 0.9594, 0.894, 0.3932], ["O", 0.2076, 0.4056, 0.2201], ["Mg", 0.375, 0.3816, 0.3664], ["O", 0.0425, 0.6535, 0.9885], ["Mg", 0.3027, 0.8041, 0.736], ["O", 0.1609, 0.9058, 0.7456], ["O", 0.0286, 0.0636, 0.9237], ["Y", 0.9231, 0.9951, 0.0619], ["O", 0.653, 0.7791, 0.862], ["O", 0.2605, 0.7218, 0.8712], ["O", 0.6409, 0.305, 0.7387], ["Y", 0.4319, 0.8443, 0.4841], ["O", 0.9957, 0.5647, 0.2198], ["Mg", 0.2405, 0.2399, 0.204], ["O", 0.1253, 0.3264, 0.5165], ["O", 0.2328, 0.6446, 0.1478], ["Mg", 0.3668, 0.118, 0.494], ["O", 0.6357, 0.9589, 0.2171], ["Mg", 0.5135, 0.6445, 0.3076], ["O", 0.451, 0.0137, 0.3872], ["O", 0.81, 0.0395, 0.7451], ["N", 0.9819, 0.0805, 0.4383], ["N", 0.9259, 0.8161, 0.8365], ["O", 0.5344, 0.6749, 0.4868], ["O", 0.7622, 0.6797, 0.5965], ["O", 0.2363, 0.5655, 0.417], ["Mg", 0.5325, 0.428, 0.8126], ["Mg", 0.8957, 0.6489, 0.9121], ["Mg", 0.7007, 0.7796, 0.4755], ["Mg", 0.4936, 0.8709, 0.1817], ["O", 0.7524, 0.3848, 0.148], ["Mg", 0.4186, 0.1507, 0.7511], ["O", 0.7882, 0.5969, 0.0284], ["N", 0.2831, 0.1125, 0.9036], ["Y", 0.3866, 0.5708, 0.5568], ["O", 0.8236, 0.3114, 0.9185], ["O", 0.2333, 0.0031, 0.4725], ["Y", 0.2636, 0.3026, 0.9299], ["Y", 0.6061, 0.6735, 0.7099], ["Mg", 0.4541, 0.1286, 0.2637], ["O", 0.4488, 0.5689, 0.7424], ["O", 0.3883, 0.0112, 0.1567], ["Mg", 0.1043, 0.7919, 0.8917], ["O", 0.7777, 0.9172, 0.4022], ["O", 0.6099, 0.1994, 0.266]]}, "structure_after_r2scan": {"lattice_angstrom": [[11.678, 0.186, 0.03], [0.186, 11.561, 0.022], [0.03, 0.022, 11.638]], "sites_fractional": [["O", 0.3792, 0.2628, 0.0992], ["O", 0.2113, 0.5336, 0.666], ["O", 0.8634, 0.1381, 0.1687], ["O", 0.2769, 0.7555, 0.5717], ["O", 0.0429, 0.1096, 0.6869], ["O", 0.8995, 0.3114, 0.6813], ["Y", 0.0358, 0.438, 0.6597], ["Y", 0.6073, 0.6611, 0.0055], ["Y", 0.8003, 0.5671, 0.2204], ["Y", 0.9235, 0.7138, 0.6747], ["O", 0.2796, 0.1531, 0.641], ["N", 0.4308, 0.3849, 0.5276], ["O", 0.3303, 0.2168, 0.3446], ["O", 0.5573, 0.4741, 0.9994], ["Mg", 0.2907, 0.5626, 0.8243], ["O", 0.3947, 0.3214, 0.7991], ["Mg", 0.7306, 0.4434, 0.9801], ["Mg", 0.261, 0.6898, 0.3075], ["Y", 0.6369, 0.0433, 0.4146], ["Y", 0.779, 0.2892, 0.327], ["O", 0.0516, 0.3193, 0.0143], ["Y", 0.0766, 0.4425, 0.3611], ["Y", 0.446, 0.0968, 0.0036], ["Mg", 0.7699, 0.9025, 0.8545], ["Mg", 0.5763, 0.2788, 0.5801], ["Y", 0.0573, 0.7425, 0.1586], ["Mg", 0.5071, 0.8739, 0.8726], ["O", 0.7204, 0.2034, 0.4894], ["O", 0.269, 0.4826, 0.9771], ["Mg", 0.9854, 0.9742, 0.7772], ["Mg", 0.6962, 0.0927, 0.1325], ["Mg", 0.9008, 0.2944, 0.0994], ["Y", 0.2588, 0.9609, 0.2928], ["O", 0.509, 0.1236, 0.5961], ["Y", 0.6915, 0.1592, 0.859], ["Y", 0.9897, 0.2385, 0.8474], ["Mg", 0.2965, 0.76, 0.0313], ["O", 0.966, 0.3152, 0.272], ["N", 0.5417, 0.0421, 0.838], ["O", 0.8021, 0.7009, 0.3567], ["Y", 0.8741, 0.1443, 0.5905], ["O", 0.1386, 0.3296, 0.7847], ["Mg", 0.1457, 0.6495, 0.5322], ["N", 0.3974, 0.7875, 0.3062], ["O", 0.1435, 0.0981, 0.1846], ["Mg", 0.3298, 0.5003, 0.1372], ["Y", 0.0992, 0.492, 0.0699], ["O", 0.03, 0.7981, 0.547], ["O", 0.7799, 0.4607, 0.3813], ["Mg", 0.1779, 0.0365, 0.0195], ["Mg", 0.7802, 0.4076, 0.7572], ["Mg", 0.1939, 0.0706, 0.7633], ["Mg", 0.1265, 0.1448, 0.5311], ["O", 0.6064, 0.1983, 0.0259], ["O", 0.6756, 0.5317, 0.8158], ["O", 0.1342, 0.8174, 0.3143], ["O", 0.7656, 0.0111, 0.9858], ["Mg", 0.5595, 0.9805, 0.6751], ["O", 0.9972, 0.5598, 0.5159], ["O", 0.462, 0.8021, 0.0208], ["Mg", 0.7477, 0.8342, 0.2489], ["Mg", 0.0058, 0.1495, 0.2788], ["O", 0.6343, 0.6951, 0.1921], ["O", 0.4616, 0.8365, 0.7132], ["O", 0.1478, 0.8703, 0.0434], ["Y", 0.5532, 0.3451, 0.1382], ["Mg", 0.8343, 0.5821, 0.4725], ["Mg", 0.1621, 0.89, 0.5753], ["Y", 0.2822, 0.3406, 0.6383], ["O", 0.9091, 0.8602, 0.1937], ["O", 0.4547, 0.4843, 0.2506], ["O", 0.6038, 0.8985, 0.5402], ["O", 0.9247, 0.5499, 0.7705], ["Y", 0.9603, 0.8942, 0.3923], ["O", 0.2075, 0.4068, 0.2208], ["Mg", 0.361, 0.3884, 0.3657], ["O", 0.0422, 0.6526, 0.9899], ["Mg", 0.3022, 0.7995, 0.7364], ["O", 0.1601, 0.9041, 0.7457], ["O", 0.0308, 0.0644, 0.9225], ["Y", 0.9273, 0.9926, 0.0599], ["O", 0.6524, 0.7816, 0.8577], ["O", 0.2604, 0.7196, 0.8726], ["O", 0.6411, 0.3079, 0.7376], ["Y", 0.4295, 0.8473, 0.4863], ["O", 0.9948, 0.5661, 0.2208], ["Mg", 0.241, 0.2398, 0.2035], ["O", 0.1253, 0.326, 0.5158], ["O", 0.2354, 0.6463, 0.147], ["Mg", 0.3693, 0.1218, 0.494], ["O", 0.6337, 0.9592, 0.2156], ["Mg", 0.5144, 0.6438, 0.3079], ["O", 0.4529, 0.0151, 0.3869], ["O", 0.8136, 0.0418, 0.7437], ["N", 0.9872, 0.0798, 0.4375], ["N", 0.9269, 0.8163, 0.8367], ["O", 0.5358, 0.6721, 0.4898], ["O", 0.7625, 0.6801, 0.5981], ["O", 0.2388, 0.5596, 0.4155], ["Mg", 0.5305, 0.4296, 0.8145], ["Mg", 0.8966, 0.6495, 0.9131], ["Mg", 0.7018, 0.7797, 0.4749], ["Mg", 0.4946, 0.8686, 0.1834], ["O", 0.7502, 0.3848, 0.1491], ["Mg", 0.42, 0.1516, 0.7516], ["O", 0.7887, 0.5952, 0.0274], ["N", 0.2866, 0.1085, 0.9038], ["Y", 0.3893, 0.5702, 0.556], ["O", 0.8227, 0.3119, 0.9181], ["O", 0.2426, 0.9974, 0.4787], ["Y", 0.2613, 0.3001, 0.9287], ["Y", 0.6035, 0.6754, 0.7068], ["Mg", 0.4534, 0.1296, 0.2628], ["O", 0.4461, 0.5714, 0.7411], ["O", 0.3871, 0.0115, 0.158], ["Mg", 0.1029, 0.7889, 0.8924], ["O", 0.7782, 0.9191, 0.4038], ["O", 0.6099, 0.1993, 0.2672]]}, "run_times": ["r²SCAN and HSE06 on the channel's crystal in our DFT code (4 atoms): 11 s on 16 vCPUs (Intel Xeon).", "melt, quench and vibrations of the glass with PET-MAD, 6 runs (118 atoms): 2,287 to 2,419 s each on 4 vCPUs (AMD EPYC).", "r²SCAN relaxation of the glass in our DFT code, 6 runs (118 atoms): 241 to 611 s each on 16 vCPUs (Intel Xeon).", "levels of the glass in our DFT code, once with HSE06 and twice with dielectric-dependent PBE0, 6 runs (118 atoms): 428 to 730 s each on 16 vCPUs (Intel Xeon).", "melt and quench of the insulator on the channel with PET-MAD, 10 runs (299 atoms): 1,150 to 1,683 s each on 16 vCPUs (AMD EPYC).", "r²SCAN relaxation of the stack in our DFT code, 10 runs (389 atoms): 443 to 1,243 s each on 16 vCPUs (Intel Xeon)."]}